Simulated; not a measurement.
{"formula": "Fe2RhAu", "space_group": "I4/mmm", "property": "plasma frequency and Fermi velocity", "method": {"name": "r²SCAN", "program": "The DFT code and BoltzTraP2 26.3.1", "known_error": "In our tests on 28 metals, its plasma frequencies missed the measured ones by 13% in the median and were mostly too high, most of all in the magnets Fe and FeSn, at 1.7 and 2.6 times the measured."}, "notes": ["BoltzTraP2 interpolated the bands from 301 irreducible k-points. The sums over the Fermi surface are at 300 K, without spin–orbit coupling. The plasma frequency is Drude's, unscreened. All electrons are taken to have one mean free path λ, which isn't calculated. Correlations that make electrons heavier are left out.", "These are the figures of the magnetic order that is given, and can change much with that order.", "The remaining notes are on the crystal's structure and ground state.", "r²SCAN puts the magnetic metals Cr, Fe and Co too low in energy beside many of their compounds, so one that has been made can seem unstable, most of all where that element is among its competing phases.", "The magnetic orders were compared without spin–orbit coupling, which is strong on Rh, and can change which is lowest.", "r²SCAN can give a metal moments that are too large, or that the real one lacks, and can choose the wrong order."], "structure": {"cell": {"a": 3.884, "c": 7.434}, "sites": [["Fe", "4d", 0, 0.5, 0.25], ["Rh", "2a", 0, 0, 0], ["Au", "2b", 0, 0, 0.5]], "relaxed_in": "r²SCAN", "starting_structure": "a calculated one from the Alexandria database"}, "values": {"plasma_frequency_eV": 6.04, "rms_fermi_velocity_1e5_m_per_s": 5.81, "resistivity_times_mean_free_path_1e-16_ohm_m2": 9.96, "lowest_plasma_frequency_eV": 5.97, "highest_plasma_frequency_eV": 6.07, "resistivity_times_mean_free_path_along_best_axis_1e-16_ohm_m2": 9.19, "resistivity_times_mean_free_path_along_worst_axis_1e-16_ohm_m2": 12.0, "spin_polarisation_of_current_percent": 51}, "ground_state": {"method": "r²SCAN", "program": "dft", "energy_above_hull_meV_per_atom": 94, "magnetic_order": "ferromagnetic"}, "notes_on_the_results": {"notes": ["The plasma frequency is 6.07 eV in the ab plane and 5.97 along c, with a root mean square of 6.04.", "The resistivity times λ is 9.19 × 10⁻¹⁶ Ω m² in the ab plane and 12.0 along c, with a harmonic mean of 9.96.", "The mean plasma frequency is 5.24 eV for the majority spin and 3.00 eV for the minority spin, which add in squares. In these sums the two spins have 0.12 and 0.45 states per eV and atom, with root-mean-square velocities of 10.9 and 3.26 × 10⁵ m/s. With one relaxation time, the current's spin polarisation is 51%, in favour of the majority spin."]}, "run_times": {"this_property": ["r²SCAN single point with band energies, 3 runs (4 atoms, 3,888 k-points, spin-polarised): from 12 s (bands at 301 k-points) to 13 s (bands at 320 k-points) on 16 vCPUs (AMD EPYC), summing to 38 s.", "BoltzTraP2, band interpolation and Boltzmann transport, 2 runs (4 atoms, 7 bands): 15 s (163 irreducible k-points) and 16 s (301 irreducible k-points) on 4 vCPUs (AMD EPYC).", "Together these used 12 vCPU-minutes."]}}